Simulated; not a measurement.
{"material": "amorphous ZrO₂", "defect": "Ga in place of Zr", "method": "These results are calculated by density functional theory, in the hybrid HSE06 unless a key names another functional. The film is modelled by 6 periodic cells, with no surface, which were chosen from 12 for a low energy and a wide gap. First the learned potential PET-MAD-S 1.6 quenched them from the melt at about 70 K/ps, with springs to keep hot anions from pairing. r²SCAN then aged each by keeping whichever of over 100 local disturbances lowered it, and r²SCAN+rVV10 relaxed it to zero stress. Plain r²SCAN then relaxed its atoms once more. Each site is a random Zr atom of a cell. The film only relaxes about the defect, and isn't melted or annealed with it, so an impurity that was there during growth may be bonded otherwise. Our plane-wave PAW DFT code relaxed each charge at fixed volume and spin, first in r²SCAN (500 eV) from distorted starts and from the neighbouring charges' structures, and then in HSE06 (450 eV) from the best of those, at Γ. Spin–orbit coupling and zero-point motion are left out. Charged cells have Kumagai and Oba's correction, and vertical levels that of Gake et al., both in our own code, with the film's dielectric constants from perturbation theory in r²SCAN, at Γ in one to three of its cells.", "known_error": "In our tests, mostly on vacancies, H and main-group guests in oxides and nitrides, a site's thermodynamic level in HSE06 moved by 0.05 eV in VASP at the same structures (root mean square), by 0.2 in a cell four times as large, and by 0.2 with 60% more starts, which moved a mean of six sites by 0.1. Most hardly moved, and a few by 1 eV or more. Those starts moved HSE06's vertical levels by 0.4 eV, and formation energies in both HSE06 and r²SCAN by 0.2, apart from two sites in Si₃N₄. Where we compared them, HSE06's gaps of such cells lay from about 1.5 eV under measured ones (SiO₂ and AlN) to about 1 over (Nb₂O₅), so whether a level near an edge is in a real film's gap isn't settled.", "check_against_measurements": "In HSE06, eleven vertical levels in amorphous oxides were 0.9 eV from measured absorption, photoemission and detrapping energies (root mean square), which misses our bar of 0.6, though an absorption also has the attraction that these leave out. The error in a change was 1.2 eV, against 2.1 for predicting none. HSE06's thermodynamic levels in two silicate glasses failed against redox potentials in melts: under 80% of pairs were in order, and changes were worse than predicting none. A melt compensates each charge and these cells don't, and the errors follow the defect's charge, by about 1 eV for each unit.", "definitions": "A level is the Fermi level at which two relaxed charges are equal in energy, whatever barrier lies between them. A vertical level keeps the atoms of its first charge, and has no attraction between electron and hole. Each method's edges are its own highest filled and lowest empty levels of the same cell with nothing added. They can be tail states, and they and the film's own traps can lie on the miscoordinated atoms that a fast quench leaves. U is the level at which a charge gains an electron less that at which it loses one. It is given only at sites where every carrier is on or beside the defect, and the spin on the Ga changes in both steps with no bond between anions made or broken, so its mean needn't be the difference of the mean levels. A carrier counts as spread if under about half of it lies in a sphere of 15 atoms' volume. So small a cell can't hold a shallow, hydrogen-like state. A state with no unpaired electron is spin-restricted. Each method has its own state of each charge, which is the lowest that it found, except that one with a spread carrier has to be 0.7 eV lower to count, and one with a carrier trapped elsewhere 0.5 eV. Charges that weren't tried can be lower, as the film itself can trap further carriers. A bond is any contact within 0.45 Å of the covalent radii's sum that no third atom bridges at over 80°. Formation energies have the Fermi level at the method's own valence edge, and exchange atoms with α-Ga and ω-Zr. They leave out what the glass itself gained, where undoing the defect shows a gain. If the Ga held all the change, its formal valence would be the charge plus 4. An atom's spin or share is that in its Voronoi cell.", "charges_tried": ["0", "−1", "−2", "−3"], "site": "3 of 6", "place_angstrom": [4.13, 0.97, 7.46], "bonds_of_the_Zr_that_was_there_in_r2scan": "O at 1.97, O at 1.99, O at 2.04, O at 2.12, O at 2.21, O at 2.57 Å", "the_host_cells_atoms_by_number_of_bonds_in_r2scan": {"O": {"2": 2, "3": 44, "4": 26}, "Zr": {"5": 1, "6": 14, "7": 17, "8": 4}}, "structure_before_relaxing_made_from_the_r2scan_host": {"lattice_angstrom": [[10.934, -0.122, 0.162], [-0.114, 11.28, 0.072], [0.161, 0.07, 10.862]], "positions_angstrom": {"O1": [3.13, 9.31, 3.2], "O2": [2.6, 5.38, 9.8], "O3": [5.47, 4.79, 5.38], "O4": [10.8, 6.61, 10.31], "O5": [4.55, 7.03, 3.26], "O6": [2.62, 10.76, 8.12], "O7": [4.6, 0.75, 9.43], "O8": [3.43, 4.46, 2.07], "O9": [6.38, 7.21, 7.99], "O10": [10.29, 1.44, 11.53], "O11": [7.09, 6.42, 3.68], "O12": [6.81, 1.28, 4.74], "O13": [9.45, -0.11, 6.65], "O14": [0.7, 9.49, 3.93], "O15": [7.52, 9.7, 7.96], "O16": [8.4, 7.69, 9.93], "O17": [2.09, 2.19, 8.44], "O18": [2.09, 0.56, 2.9], "O19": [9.95, 2.79, 7.47], "O20": [8.09, 10.7, 4.19], "O21": [4.83, 9.09, 8.9], "O22": [7.8, 10.85, 10.19], "O23": [1.36, 7.56, 6.01], "O24": [4.35, 2.72, 0.36], "O25": [3.5, 4.63, 7.32], "O26": [9.49, 7.07, 3.08], "O27": [10.01, 9.75, 10.71], "O28": [7.24, 2.45, 10.12], "O29": [2.85, 8.97, 0.73], "O30": [9.56, 6.37, 6.43], "O31": [8.59, 5.69, 1.14], "O32": [11.3, 3.45, 9.98], "O33": [6.01, 9.33, 2.89], "O34": [0.92, 5.54, 1.14], "O35": [10.4, 11.09, 2.65], "O36": [4.42, 11.37, 4.52], "O37": [10.81, 5.21, 4.39], "O38": [1.76, 3.09, 3.58], "O39": [4.76, 0.81, 1.92], "O40": [8.69, 3.93, 5.16], "O41": [4.44, 7.04, 6.27], "O42": [0.84, 10.7, 6.16], "O43": [-0.87, 3.77, 2.12], "O44": [10.79, 1.36, 4.8], "O45": [3.03, 5.32, 4.55], "O46": [4.48, 3.01, 3.83], "O47": [6.97, 3.86, 3.37], "O48": [7.43, 1.69, 7.17], "O49": [7.08, 4.29, 7.31], "O50": [3.61, 6.7, 0.73], "O51": [1.58, 7.08, 3.39], "O52": [0.49, 8.33, 1.2], "O53": [8.52, -2.15, 1.88], "O54": [2.6, 1.38, 5.91], "O55": [9.32, 8.7, 5.12], "O56": [7.27, 0.68, 1.59], "O57": [3.28, 9.25, 5.98], "O58": [-0.09, 0.63, 8.6], "O59": [2.0, -0.06, 10.96], "O60": [5.85, 5.12, 1.22], "O61": [8.75, 4.98, 9.45], "O62": [4.89, 2.57, 6.55], "O63": [2.16, 8.43, 9.18], "O64": [5.61, 5.13, 9.49], "O65": [1.75, 2.48, 11.95], "O66": [5.15, 10.12, 0.27], "O67": [11.18, 5.35, 8.0], "O68": [6.61, 9.12, 5.47], "O69": [5.36, 10.92, 7.0], "O70": [6.27, 7.72, 11.27], "O71": [10.48, 8.63, 8.12], "O72": [1.26, 3.57, 6.27], "Zr73": [6.75, 3.14, 5.47], "Zr74": [9.7, 6.71, 8.46], "Zr75": [10.09, 10.6, 4.74], "Zr76": [8.11, 3.04, 8.47], "Zr77": [9.52, 7.8, 0.93], "Zr78": [0.22, 1.96, 2.57], "Zr79": [1.01, 1.56, 10.16], "Zr80": [1.61, 5.07, 3.0], "Zr81": [6.15, 0.06, 3.25], "Zr82": [8.96, -0.27, 1.03], "Zr83": [0.53, 1.47, 6.7], "Zr84": [10.26, 4.59, 0.39], "Zr85": [1.49, 9.95, 1.99], "Zr86": [1.77, 4.26, 8.33], "Zr87": [3.31, 3.48, 5.48], "Zr88": [4.24, 4.82, 10.97], "Zr89": [5.41, 5.53, 7.36], "Zr90": [6.99, 5.89, -0.26], "Zr91": [7.69, 8.39, 3.82], "Zr92": [8.64, 5.02, 3.35], "Zr93": [3.44, 10.21, 9.93], "Zr94": [5.26, 5.06, 3.3], "Zr95": [5.36, 8.72, 6.94], "Zr96": [4.59, 8.38, 1.72], "Zr97": [3.38, 2.28, 2.22], "Zr98": [1.96, 7.23, 10.82], "Zr99": [10.34, 4.45, 6.24], "Zr100": [7.32, 11.15, 6.26], "Zr101": [2.62, 10.86, 4.73], "Zr102": [10.79, 7.36, 4.73], "Zr103": [9.37, 10.25, 8.75], "Zr104": [3.12, 7.51, 4.69], "Zr105": [1.57, 9.12, 7.35], "Zr106": [6.62, 9.15, 9.83], "Zr107": [5.93, 1.19, 10.98], "Ga108": [4.13, 0.97, 7.46]}}, "gap_in_hse06_ev": 5.15, "gap_in_r2scan_ev": 3.99, "levels": [{"charges": "0/−1", "above_valence_edge_in_hse06_ev": 1.19, "below_conduction_edge_in_hse06_ev": 3.95, "above_valence_edge_in_r2scan_ev": 0.58, "notes_on_hse06": ["Here the spin changes on the atoms beside the Ga, and hardly on the Ga itself."]}, {"charges": "−1/−2", "above_valence_edge_in_hse06_ev": 4.59, "below_conduction_edge_in_hse06_ev": 0.56, "above_valence_edge_in_r2scan_ev": 3.78, "notes_on_hse06": ["Here a carrier lies mainly on the film's atoms beyond the defect's first neighbours at charge −2, in a trap that the film has anyway or that the defect made."]}, {"charges": "−2/−3", "above_valence_edge_in_hse06_ev": 4.82, "below_conduction_edge_in_hse06_ev": 0.32, "above_valence_edge_in_r2scan_ev": 4.05, "notes_on_hse06": ["Here a carrier lies mainly on the film's atoms beyond the defect's first neighbours at charge −2 and −3, in a trap that the film has anyway or that the defect made."]}], "vertical_levels": [{"from_charge": "0", "to_charge": "−1", "above_valence_edge_in_hse06_ev": 2.94, "below_conduction_edge_in_hse06_ev": 2.21}], "states_in_hse06": [{"charge": "0", "unpaired_electrons": 1, "carriers": "on or beside the defect", "lowest_of_the_charges_tried_at_fermi_levels": "below 1.19 eV", "formation_energy_in_r2scan_ev": 6.74, "bonds_of_the_added_Ga": "O at 1.86, O at 1.92, O at 1.93, O at 1.99, O at 2.21 Å", "atoms_with_most_spin": [{"atom": "O69", "spin": 0.53, "from_the_added_atom_angstrom": 1.9, "bonds": "Ga at 1.93, Zr at 2.18, Zr at 2.25 Å"}, {"atom": "O36", "spin": 0.44, "from_the_added_atom_angstrom": 3.1, "bonds": "Zr at 1.97, Zr at 2.10 Å"}], "other_minima": [{"uncorrected_energy_over_this_in_hse06_ev": 0.27, "unpaired_electrons": 1}], "unpaired_electrons_tried_in_either_method": [1], "starts": {"HSE06": 3, "r²SCAN": 10}, "largest_force_ev_per_angstrom": 0.034, "relaxed_positions_of_atoms_that_moved_over_0.15_angstrom": {"O7": [4.65, 0.77, 9.27], "O17": [1.91, 2.21, 8.41], "O36": [4.56, 11.15, 4.68], "O69": [5.26, 10.94, 6.73]}}, {"charge": "−1", "unpaired_electrons": 0, "lowest_of_the_charges_tried_at_fermi_levels": "above 1.19 eV and below 4.59 eV", "formation_energy_in_r2scan_ev": 7.32, "correction_included_in_hse06_ev": 0.2, "bonds_of_the_added_Ga": "O at 1.84, O at 1.84, O at 1.90, O at 1.98 Å", "unpaired_electrons_tried_in_either_method": [0], "starts": {"HSE06": 1, "r²SCAN": 9}, "largest_force_ev_per_angstrom": 0.028, "relaxed_positions_of_atoms_that_moved_over_0.15_angstrom": {"O3": [5.41, 4.67, 5.45], "O6": [2.78, 10.84, 8.02], "O17": [1.89, 2.22, 8.39], "O54": [2.52, 1.4, 5.78], "O62": [4.83, 2.37, 6.59], "Ga108": [4.35, 0.82, 7.47]}}, {"charge": "−2", "unpaired_electrons": 1, "carriers": "some trapped elsewhere in the film", "lowest_of_the_charges_tried_at_fermi_levels": "above 4.59 eV and below 4.82 eV", "formation_energy_in_r2scan_ev": 11.1, "correction_included_in_hse06_ev": 0.49, "bonds_of_the_added_Ga": "O at 1.84, O at 1.84, O at 1.90, O at 1.98 Å", "atoms_with_most_spin": [{"atom": "Zr99", "spin": 0.3, "from_the_added_atom_angstrom": 6.3, "bonds": "O at 2.06, O at 2.10, O at 2.11, O at 2.12, O at 2.15, O at 2.15 Å"}, {"atom": "Zr74", "spin": 0.25, "from_the_added_atom_angstrom": 7.7, "bonds": "O at 2.02, O at 2.09, O at 2.19, O at 2.20, O at 2.23, O at 2.25 Å"}], "other_minima": [{"uncorrected_energy_over_this_in_hse06_ev": 0.92, "unpaired_electrons": 1, "carriers": "on or beside the defect"}], "unpaired_electrons_tried_in_either_method": [1], "starts": {"HSE06": 2, "r²SCAN": 13}, "largest_force_ev_per_angstrom": 0.028, "relaxed_positions_of_atoms_that_moved_over_0.15_angstrom": {"O3": [5.39, 4.67, 5.47], "O6": [2.78, 10.82, 8.03], "O17": [1.9, 2.19, 8.41], "O30": [9.7, 6.47, 6.37], "O61": [8.73, 4.93, 9.62], "O62": [4.83, 2.37, 6.61], "Ga108": [4.32, 0.82, 7.47]}}, {"charge": "−3", "unpaired_electrons": 0, "carriers": "some trapped elsewhere in the film", "lowest_of_the_charges_tried_at_fermi_levels": "above 4.82 eV", "formation_energy_in_r2scan_ev": 15.15, "correction_included_in_hse06_ev": 0.95, "bonds_of_the_added_Ga": "O at 1.84, O at 1.84, O at 1.90, O at 1.97 Å", "trapped_pairs": [{"what": "a pair of electrons", "mainly_on": [{"atom": "Zr99", "share": 0.25, "from_the_added_atom_angstrom": 6.3, "bonds": "O at 2.08, O at 2.11, O at 2.12, O at 2.16, O at 2.16, O at 2.19 Å"}, {"atom": "Zr74", "share": 0.24, "from_the_added_atom_angstrom": 7.8, "bonds": "O at 2.02, O at 2.09, O at 2.23, O at 2.25, O at 2.31, O at 2.33 Å"}, {"atom": "Zr76", "share": 0.14, "from_the_added_atom_angstrom": 4.7, "bonds": "O at 1.98, O at 2.05, O at 2.08, O at 2.08, O at 2.22 Å"}]}], "other_minima": [{"uncorrected_energy_over_this_in_hse06_ev": 0.25, "unpaired_electrons": 2}, {"uncorrected_energy_over_this_in_hse06_ev": 0.84, "unpaired_electrons": 0, "carriers": "on or beside the defect"}], "unpaired_electrons_tried_in_either_method": [0, 2], "starts": {"HSE06": 3, "r²SCAN": 20}, "largest_force_ev_per_angstrom": 0.019, "relaxed_positions_of_atoms_that_moved_over_0.15_angstrom": {"O3": [5.37, 4.67, 5.47], "O6": [2.78, 10.82, 8.04], "O17": [1.92, 2.18, 8.43], "O30": [9.73, 6.49, 6.35], "O48": [7.53, 1.75, 7.08], "O49": [6.92, 4.24, 7.4], "O61": [8.72, 4.9, 9.74], "O62": [4.82, 2.36, 6.61], "O64": [5.59, 5.27, 9.58], "Zr74": [9.62, 6.47, 8.45], "Zr76": [8.26, 3.19, 8.4], "Zr90": [6.99, 5.87, -0.11], "Ga108": [4.31, 0.81, 7.47]}}]}